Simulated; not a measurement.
{"formula": "CaMn2O4", "space_group": "Pbcm", "property": "relaxed structure and ground state", "method": {"name": "PBE", "program": "dft", "in_general": "The crystal is relaxed with density functional theory in a plane-wave PAW code, using PBE, a GGA functional, with spin. DFT starts from a learned potential's guess (PET-MAD or PET-OMat) where that lies near the starting structure, and from the starting structure too where the guess goes far. A few collinear magnetic orders are tried wherever a moment survives, and the relaxation keeps the starting symmetry unless such an order lowers it. All this is at 0 K, for perfectly ordered crystals, without zero-point energy, spin–orbit coupling, a Hubbard U or long-range dispersion forces."}, "structure": {"cell": {"a": 3.237, "b": 10.041, "c": 9.701}, "sites": [["Ca", "4d", 0.1595, 0.1484, 0.25], ["Mn", "8e", 0.3202, 0.6147, 0.5676], ["O", "4c", 0.0605, 0.25, 0], ["O", "4d", 0.3263, 0.8172, 0.25], ["O", "8e", 0.321, 0.5307, 0.1079]], "relaxed_in": "PBE", "starting_structure": "a measured one from the Crystallography Open Database", "before_relaxation": {"space_group": "Pbcm", "cell": {"a": 3.149, "b": 9.98, "c": 9.66}, "sites": [["Ca", "4d", 0.185, 0.15, 0.25], ["Mn", "8e", 0.292, 0.613, 0.567], ["O", "4c", 0.099, 0.25, 0], ["O", "4d", 0.31, 0.814, 0.25], ["O", "8e", 0.295, 0.5263, 0.1085]]}}, "values": {"volume_Å3_per_atom": 11.26, "density_g_per_cm3": 4.51, "formation_energy_eV_per_atom": -2.103, "band_gap_eV": 1.79, "least_direct_gap_eV": 1.79, "magnetic_order": "antiferromagnetic", "net_spin_moment_μB_per_formula_unit": 0.0, "largest_atomic_spin_moment_μB": 3.02}, "measured": ["Measured at 280 K: a = 3.149 Å, b = 9.980 Å and c = 9.660 Å (Zouari et al., Journal of Alloys and Compounds, 2003; COD 9012372). The relaxed volume is 3.9% larger. In the measured cell, the relaxed fractional coordinates put every atom within 0.13 Å of its measured place."], "notes_on_the_results": {"notes": ["Relaxed CaMn₂O₄: space group Pbcm, 28 atoms in the primitive cell, 11.26 Å³ per atom, 4.51 g/cm³", "Neighbours: Ca has 8 O at 2.31 to 2.65 Å. Mn has 6 O (4 at 1.90 to 1.95 and 2 at 2.51 to 2.57 Å). O1 has 4 Mn (2 at 1.95 and 2 at 2.51 Å, the nearest two 102° apart) and 2 Ca at 2.65 Å. O2 has 2 Mn at 1.90 Å (138° apart) and 2 Ca at 2.31 and 2.38 Å. O3 has 3 Mn (1 at 1.90, 1 at 1.91 and 1 at 2.57 Å, the nearest two 99° apart) and 2 Ca at 2.39 and 2.47 Å. The shortest Mn–Mn distance is 2.89 Å, Ca–Mn 3.22 Å and Ca–Ca 3.24 Å.", "Formation energy: −2.103 eV per atom, from fcc Ca (space group Fm-3m), α-Mn (space group I-43m, taken as ferrimagnetic, unlike the real metal) and O₂ molecules.", "Magnetism: antiferromagnetic, with no net moment. Spins are opposed in all of the Mn–Mn pairs at 2.89 Å and in all at 3.02 Å. The pairs that O bridges at over 140° are Mn–O–Mn at 4.43 Å (166°), all parallel. The moments within atomic spheres, whose radii are about 0.4 of each atom's shortest bond and so grow with it, are Mn ±3.02 μB.", "This is the lowest state found from 38 collinear starts. On the structure relaxed from parallel spins, rougher runs with fewer k-points give the states these energies in meV per Mn, by the share of Mn–Mn pairs that are opposed: this order (all at 2.91 Å, all at 3.12 Å, all at 3.22 Å and all at 3.52 Å), −98; all at 2.91 Å, all at 3.12 Å, all at 3.22 Å and none at 3.52 Å, −76; none at 2.91 Å, all at 3.12 Å, all at 3.22 Å and all at 3.52 Å, −75; all at 2.91 Å, none at 3.12 Å, none at 3.22 Å and all at 3.52 Å, −74; parallel, 0. With each relaxed and with the full k-points, this state lies 110 meV per Mn below parallel spins. The list leaves out further states, from −71 up.", "Band gap (PBE): 1.79 eV, direct. That is in the zone of the magnetic cell, which is twice as large as the crystal's primitive cell and folds its bands."]}, "run_times": {"this_calculation": ["The learned potential PET-OMat, first guess at the structure, which DFT may not use (28 atoms): 10 s on 4 vCPUs (AMD EPYC).", "PBE single point, 16 runs (28 atoms, spin-polarised): from 19 s (32 k-points) to 91 s (40 k-points, light settings) on 4 vCPUs, summing to 11 min.", "PBE single point, 27 runs (spin-polarised): from 11 s (28 atoms, 40 k-points, light settings) to 81 s (56 atoms, 72 k-points) on 16 vCPUs, summing to 11 min.", "PBE relaxation, 3 runs (spin-polarised, 6 steps): from 23 s (28 atoms, 32 k-points) to 63 s (56 atoms, 16 k-points) on 16 vCPUs, summing to 2.1 min.", "PBE single point with band energies, 2 runs (56 atoms, 72 k-points, spin-polarised): 34 s (bands at 4 k-points) and 3.5 min (bands at 54 k-points) on 16 vCPUs.", "Together these used 5.4 vCPU-hours."]}}